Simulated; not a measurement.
{"formula": "FeCo7", "space_group": "Fm-3m", "property": "magnetic moments under pressure", "method": {"name": "r²SCAN, from cells of slightly less and more volume with the shape and atoms relaxed, at 0 K", "program": "dft", "known_error": "In our tests of r²SCAN on three strongly magnetic metals, the net moment's fall with pressure was within 12% of the measured one in two of them, but three times too small in YFe₂, and in 29 crystals whose d ln m/d ln V was 1 or more, another meta-GGA found no magnetic order in half, and typically differed by a factor of two in the rest."}, "notes": ["The remaining notes are on the crystal's structure and ground state.", "r²SCAN puts the magnetic metals Cr, Fe and Co too low in energy beside many of their compounds, so one that has been made can seem unstable, most of all where that element is among its competing phases.", "r²SCAN can give a metal moments that are too large, or that the real one lacks, and can choose the wrong order."], "values": {"log_moment_slope_with_log_volume": 0.46, "hydrostatic_bulk_modulus_GPa": 203}, "structure": {"cell": {"a": 7.051}, "sites": [["Fe", "4a", 0, 0, 0], ["Co", "4b", 0.5, 0.5, 0.5], ["Co", "24d", 0, 0.25, 0.25]], "relaxed_in": "r²SCAN", "starting_structure": "a calculated one from the Alexandria database"}, "ground_state": {"method": "r²SCAN", "program": "dft", "energy_above_hull_meV_per_atom": 43, "magnetic_order": "ferromagnetic"}, "notes_on_the_results": {"notes": ["With 2% less and more volume (steps of 0.02 in ln V), and the shape and atoms relaxed, in the same magnetic order, the pressure changes by +4.21 and −3.90 GPa, which is a bulk modulus of 203 GPa.", "The integral of the spin density's size, which is 2.19 μB per atom, changes by −1.00% when squeezed and by +0.84% when stretched, so d ln m/d ln V is 0.46. The net moment changes by −0.148 and +0.115 μB per formula unit."]}, "run_times": {"this_property": ["r²SCAN relaxation in a fixed cell, 3 runs (8 atoms, 1,024 k-points, spin-polarised, 1 step): 9 to 12 s each on 16 vCPUs (AMD EPYC), summing to 31 s."]}}